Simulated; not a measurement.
{"material": "amorphous SiO₂/largely crystalline HfO₂ with an oxide layer of 75% In and 25% Ti", "family": "dipole layers between amorphous silica and largely crystalline hafnia", "design": {"dopant": "In", "codopant": "Ti", "share": 25}, "added_cations_1e14_per_cm2": {"In": 5.44, "Ti": 1.81}, "method": "Learned potentials made this structure. NEP89 quenched the two films, and PET-MAD relaxed them, and then, with every mass set to 25 u, melted the middle of the stack at 5000 K, held it at 3200 K for 4.5 ps, cooled it to 1400 K in 9 ps and then to 100 K, and relaxed it. r²SCAN at 500 eV (PAW, Γ point, dipole correction) then relaxed it for up to 12 steps, towards 0.12 eV/Å. Atoms tagged 0 stayed where the potentials put them, and those tagged 2 moved as one body. The undoped stacks' and crystalline oxides' values were calculated beforehand in the DFT code, with the same PAW files. A threshold shift is the vacuum step of a blank, which is the same stack with a layer of HfO₂, less this stack's.", "check_against_measurements": "This method missed its check: for six elements, differences between mean shifts were 0.32 V off, where 0.25 was allowed and predicting no change gives 0.44. That supports a large change's direction, and not its size. The other quantities are unchecked. No measured shift was compared for In. Measured with Ti alone, in other stacks: about +0.25 V for 1 nm of its oxide (Maeng et al., Applied Physics Letters 96, 082905, 2010).", "limits": "There is no silicon channel, gate metal or fixed charge, and the layer was put at the interface by hand. The potentials have no explicit long-range electrostatics. PET-MAD's energies favour large dipoles more than r²SCAN's do, so it probably exaggerates differences between layers. The slab's free faces can set its gap. The melt's height is fixed by an assumed volume for each oxide, which the added thickness mostly repeats.", "note": "This is one small glass. Its step scatters from glass to glass by 0.6 to 1.2 V, depending on the layer, so only the mean of many is a prediction. A state's shares are as the DFT code divides it among the atoms, and another division would give other shares.", "zero_of_the_shifts": "The blank only adds HfO₂ to HfO₂, which should shift nothing, yet its vacuum step lies 0.26 ± 0.05 V from that of the stack with no layer, for an unknown cause. So the zero of these shifts is unsure by about that much, and those from the blank were mostly more negative than the measured ones. This layer's mean shift is negative from the blank and positive from the stack with no layer, so the calculation doesn't show which way it moves a threshold.", "threshold_shift_of_all_cells_V": {"mean": -0.043, "standard_error": 0.065, "cells": 127, "mean_from_the_stack_with_no_layer": 0.22}, "r2SCAN": {"vacuum_step_hafnia_less_silica_eV": -1.308, "slab_gap_eV": 2.936, "highest_filled_state_shares": {"Si": 0.0, "O": 0.95, "Hf": 0.05, "In": 0.0, "Ti": 0.0}, "lowest_empty_state_shares": {"Si": 0.02, "O": 0.51, "Hf": 0.07, "In": 0.37, "Ti": 0.03}, "threshold_shift_V": -0.775, "largest_force_left_eV_per_angstrom": 0.112, "dopants": {"In": {"effective_coordination_number": 4.86, "oxygen_bond_angstrom": 2.129, "share_of_its_oxygens_on_Si": 0.43, "share_of_its_oxygens_on_Hf": 0.52}, "Ti": {"effective_coordination_number": 3.83, "oxygen_bond_angstrom": 1.831, "share_of_its_oxygens_on_Si": 0.57, "share_of_its_oxygens_on_Hf": 0.14}}, "Si_O_Si_bridges": 41, "oxygens_on_one_Si": 15, "O_O_bonds": 0}, "structure_from_the_learned_potentials": {"cell_angstrom": [10.5, 10.5, 29.0], "elements": "Si Si Si O O Si O Si O O O O O Si O Si O Si O O O Si O O Si O O O O O Si Si Si O Si Si O Si O O O O Si O Si O O O O O Si Si O O O Si Si O O O Si O O Si O O O O O O O O Hf O O O Hf O O O O O O O O O O O Hf Hf O O O O Hf O Hf Hf Hf Hf Hf O O O O Hf O Hf O Hf Hf O O O O Hf O O Hf O Hf Hf Hf O O Hf Hf O Hf Hf O O O O Hf O O O O O O O O O O O In Ti O O O O In Ti O O O In In In In O O O O", "tags": "100000100111101010100010000011111100110000011010001111111110111101101000122212212212222111111221112121211212122211211122211221112212212111221221111111111111111111111", "positions_angstrom": [[4.303, 7.057, 11.913], [4.351, 6.326, 8.869], [2.448, 8.462, 8.02], [2.838, 4.144, 6.18], [7.627, 9.33, 5.322], [5.653, 1.527, 7.77], [4.914, 0.945, 9.068], [7.677, 0.293, 6.017], [6.146, 0.677, 6.45], [1.814, 2.483, 12.529], [8.666, 7.189, 12.478], [3.957, 6.437, 10.451], [3.372, 4.117, 16.271], [7.079, 5.138, 6.123], [7.529, 10.046, 11.426], [1.261, 4.443, 6.43], [2.352, 4.018, 10.384], [0.442, 7.311, 6.371], [3.143, 0.339, 10.843], [1.574, 8.473, 6.637], [0.241, 3.421, 5.629], [9.214, 2.897, 5.945], [0.39, 4.638, 12.292], [8.537, 1.519, 5.286], [8.112, 7.9, 5.952], [5.745, 7.101, 8.711], [7.882, 7.853, 7.573], [10.353, 6.924, 7.822], [0.308, 2.871, 10.233], [1.005, 7.438, 12.74], [10.435, 7.766, 9.23], [8.988, 10.141, 10.636], [7.389, 6.392, 11.699], [0.006, 6.534, 10.281], [7.291, 6.694, 8.562], [4.309, 4.074, 6.859], [5.22, 10.484, 12.603], [6.806, 0.232, 12.742], [3.362, 9.729, 8.368], [4.557, 2.524, 7.171], [8.149, 4.062, 5.561], [8.451, 0.153, 7.435], [8.473, 1.536, 8.303], [9.298, 8.845, 9.652], [3.339, 0.621, 9.258], [7.405, 5.312, 7.714], [1.375, 8.495, 9.243], [3.285, 7.091, 7.934], [7.002, 2.208, 8.373], [9.685, 7.836, 5.518], [3.701, 10.162, 12.21], [1.198, 3.51, 11.471], [7.764, 6.545, 10.098], [3.552, 6.29, 13.154], [9.48, 2.734, 14.041], [10.187, 1.641, 14.914], [2.527, 1.856, 13.816], [8.959, 0.997, 9.745], [10.069, 10.088, 11.813], [4.376, 4.826, 8.293], [4.662, 3.162, 15.705], [5.941, 7.054, 12.066], [2.558, 6.158, 17.749], [1.509, 3.264, 9.164], [0.984, 4.418, 8.05], [2.314, 1.844, 8.761], [3.653, 8.555, 12.054], [9.368, 2.627, 7.543], [7.09, 1.746, 13.023], [7.318, 6.586, 5.388], [1.026, 5.926, 5.792], [5.529, 4.662, 5.933], [3.689, 7.895, 17.354], [3.886, 6.373, 21.891], [6.373, 1.126, 23.65], [3.886, 9.872, 21.893], [9.468, 1.279, 18.32], [6.416, 6.373, 21.694], [1.168, 6.369, 21.715], [5.175, 4.798, 20.025], [6.372, 4.624, 23.648], [3.574, 1.119, 23.711], [4.839, 1.669, 16.415], [8.813, 8.12, 23.714], [1.128, 4.619, 23.671], [6.373, 8.129, 23.644], [9.142, 2.866, 21.899], [7.59, 5.597, 18.127], [6.443, 9.678, 19.578], [6.355, 5.6, 16.281], [5.238, 8.108, 20.068], [10.31, 4.86, 20.037], [5.518, 4.002, 17.19], [6.415, 9.88, 21.69], [2.425, 6.37, 23.294], [5.089, 6.479, 18.018], [1.299, 6.381, 19.48], [9.248, 4.453, 18.412], [10.26, 1.118, 22.194], [1.458, 9.744, 19.572], [7.666, 9.871, 23.278], [10.448, 8.086, 15.024], [1.17, 9.871, 21.713], [5.339, 0.815, 19.739], [2.378, 4.64, 19.784], [2.424, 2.868, 23.294], [7.75, 7.938, 19.697], [10.257, 4.617, 22.196], [0.163, 9.772, 17.91], [7.666, 6.37, 23.281], [2.425, 9.87, 23.295], [9.142, 9.868, 21.897], [0.052, 8.166, 20.067], [2.558, 8.096, 19.261], [6.417, 2.869, 21.691], [1.776, 2.653, 19.722], [2.674, 0.793, 19.717], [8.147, 10.25, 18.612], [7.665, 2.867, 23.28], [3.573, 8.12, 23.71], [5.004, 4.622, 22.175], [3.946, 4.677, 18.359], [6.346, 6.398, 19.618], [1.17, 2.864, 21.712], [3.888, 2.871, 21.895], [9.178, 8.33, 18.404], [4.151, 0.865, 18.094], [3.42, 2.718, 18.488], [5.003, 8.124, 22.172], [5.005, 1.122, 22.174], [5.321, 7.345, 15.763], [1.129, 8.121, 23.671], [8.812, 4.617, 23.712], [1.197, 5.614, 14.908], [10.258, 8.12, 22.196], [8.342, 2.779, 18.759], [0.112, 1.066, 20.024], [7.919, 5.53, 15.061], [1.129, 1.122, 23.671], [8.815, 1.116, 23.713], [10.297, 6.636, 17.994], [9.143, 6.37, 21.902], [3.572, 4.622, 23.709], [2.769, 9.934, 17.405], [3.828, 2.606, 14.308], [0.056, 0.102, 14.502], [9.658, 6.369, 15.785], [2.114, 6.907, 14.135], [1.367, 2.08, 15.066], [8.196, 8.009, 16.67], [7.581, 4.869, 12.098], [2.79, 0.27, 13.46], [7.606, 3.609, 13.708], [10.33, 6.315, 11.994], [2.65, 8.06, 15.569], [7.389, 9.747, 14.041], [5.831, 4.045, 14.869], [1.156, 9.564, 15.982], [9.455, 9.095, 13.46], [6.573, 8.986, 15.825], [1.366, 3.925, 16.22], [0.592, 2.861, 18.14], [5.418, 9.488, 17.638], [9.546, 1.45, 16.371], [9.922, 4.439, 16.538]]}, "structure_after_r2SCAN": {"cell_angstrom": [10.5, 10.5, 29.0], "elements": "Si Si Si O O Si O Si O O O O O Si O Si O Si O O O Si O O Si O O O O O Si Si Si O Si Si O Si O O O O Si O Si O O O O O Si Si O O O Si Si O O O Si O O Si O O O O O O O O Hf O O O Hf O O O O O O O O O O O Hf Hf O O O O Hf O Hf Hf Hf Hf Hf O O O O Hf O Hf O Hf Hf O O O O Hf O O Hf O Hf Hf Hf O O Hf Hf O Hf Hf O O O O Hf O O O O O O O O O O O In Ti O O O O In Ti O O O In In In In O O O O", "tags": "100000100111101010100010000011111100110000011010001111111110111101101000122212212212222111111221112121211212122211211122211221112212212111221221111111111111111111111", "positions_angstrom": [[4.389, 6.95, 11.915], [4.351, 6.326, 8.869], [2.448, 8.462, 8.02], [2.838, 4.144, 6.18], [7.627, 9.33, 5.322], [5.653, 1.527, 7.77], [4.942, 0.93, 9.07], [7.677, 0.293, 6.017], [6.146, 0.677, 6.45], [2.105, 2.411, 12.417], [8.721, 7.375, 12.409], [3.991, 6.414, 10.447], [3.698, 4.035, 16.105], [7.079, 5.138, 6.123], [7.652, 10.015, 11.321], [1.261, 4.443, 6.43], [2.453, 4.012, 10.318], [0.442, 7.311, 6.371], [3.27, 0.244, 10.854], [1.574, 8.473, 6.637], [0.241, 3.421, 5.629], [9.214, 2.897, 5.945], [0.617, 4.566, 12.339], [8.537, 1.519, 5.286], [8.112, 7.9, 5.952], [5.745, 7.101, 8.711], [7.882, 7.853, 7.573], [10.353, 6.924, 7.822], [0.403, 2.859, 10.269], [0.911, 7.303, 12.633], [10.48, 7.7, 9.253], [9.111, 10.147, 10.572], [7.548, 6.463, 11.682], [-0.027, 6.42, 10.255], [7.291, 6.694, 8.562], [4.309, 4.074, 6.859], [5.423, 10.426, 12.561], [7.011, 0.231, 12.649], [3.362, 9.729, 8.368], [4.557, 2.524, 7.171], [8.149, 4.062, 5.561], [8.451, 0.153, 7.435], [8.473, 1.536, 8.303], [9.384, 8.828, 9.622], [3.373, 0.6, 9.274], [7.405, 5.312, 7.714], [1.429, 8.406, 9.283], [3.285, 7.091, 7.934], [7.002, 2.208, 8.373], [9.685, 7.836, 5.518], [3.904, 10.09, 12.198], [1.378, 3.465, 11.459], [7.786, 6.59, 10.077], [3.582, 6.171, 13.083], [9.749, 2.606, 13.824], [10.47, 1.575, 14.755], [2.797, 1.812, 13.725], [9.046, 1.018, 9.707], [10.226, 10.162, 11.712], [4.376, 4.826, 8.293], [5.0, 3.097, 15.532], [6.02, 6.8, 12.106], [2.881, 6.059, 17.538], [1.55, 3.257, 9.148], [0.984, 4.418, 8.05], [2.343, 1.816, 8.782], [3.831, 8.477, 12.112], [9.368, 2.627, 7.543], [7.252, 1.777, 12.81], [7.318, 6.586, 5.388], [1.026, 5.926, 5.792], [5.529, 4.662, 5.933], [4.012, 7.794, 17.123], [4.285, 6.263, 21.677], [6.772, 1.016, 23.436], [4.285, 9.762, 21.679], [9.832, 1.199, 18.142], [6.814, 6.263, 21.479], [1.567, 6.259, 21.5], [5.554, 4.702, 19.808], [6.771, 4.514, 23.434], [3.972, 1.009, 23.497], [5.22, 1.597, 16.222], [9.212, 8.01, 23.5], [1.526, 4.509, 23.456], [6.772, 8.019, 23.429], [9.541, 2.756, 21.685], [7.905, 5.508, 17.897], [6.818, 9.583, 19.383], [6.661, 5.547, 16.069], [5.605, 8.011, 19.858], [10.668, 4.764, 19.818], [5.866, 3.924, 16.965], [6.814, 9.77, 21.475], [2.823, 6.26, 23.08], [5.422, 6.389, 17.804], [1.645, 6.283, 19.263], [9.533, 4.358, 18.236], [10.659, 1.007, 21.98], [1.842, 9.656, 19.37], [8.065, 9.761, 23.064], [10.814, 8.039, 14.93], [1.568, 9.761, 21.499], [5.72, 0.72, 19.559], [2.736, 4.545, 19.578], [2.823, 2.758, 23.08], [8.114, 7.836, 19.473], [10.656, 4.507, 21.982], [0.539, 9.72, 17.709], [8.064, 6.26, 23.067], [2.823, 9.76, 23.08], [9.541, 9.758, 21.683], [0.423, 8.075, 19.85], [2.921, 8.0, 19.041], [6.816, 2.759, 21.477], [2.157, 2.548, 19.518], [3.067, 0.692, 19.517], [8.532, 10.165, 18.451], [8.064, 2.757, 23.066], [3.972, 8.01, 23.496], [5.403, 4.512, 21.96], [4.296, 4.589, 18.169], [6.688, 6.319, 19.404], [1.569, 2.754, 21.498], [4.287, 2.761, 21.681], [9.545, 8.274, 18.204], [4.542, 0.781, 17.907], [3.8, 2.625, 18.302], [5.402, 8.014, 21.958], [5.404, 1.012, 21.96], [5.637, 7.311, 15.57], [1.528, 8.011, 23.457], [9.21, 4.507, 23.498], [1.405, 5.544, 14.839], [10.657, 8.01, 21.982], [8.702, 2.669, 18.648], [0.509, 0.967, 19.824], [8.239, 5.463, 14.862], [1.528, 1.012, 23.457], [9.214, 1.006, 23.498], [10.628, 6.548, 17.795], [9.542, 6.259, 21.688], [3.97, 4.511, 23.495], [3.16, 9.858, 17.206], [4.126, 2.535, 14.162], [0.364, 0.049, 14.35], [9.946, 6.307, 15.666], [2.147, 6.88, 13.995], [1.633, 2.053, 14.949], [8.517, 7.944, 16.486], [8.23, 5.023, 12.046], [3.018, 0.2, 13.462], [7.934, 3.561, 13.543], [10.231, 6.089, 11.952], [2.927, 7.969, 15.384], [7.681, 9.821, 13.938], [6.134, 4.002, 14.645], [1.544, 9.562, 15.786], [9.781, 9.028, 13.327], [6.895, 8.959, 15.658], [1.679, 3.879, 16.125], [0.966, 2.742, 17.933], [5.801, 9.423, 17.472], [9.795, 1.398, 16.194], [10.179, 4.322, 16.38]]}, "run_times": ["melt and quench of 2 cells with the learned potential PET-MAD, 64 runs (165 atoms): 2,012 to 5,506 s each on 4 vCPUs (AMD EPYC, Intel Xeon).", "r²SCAN relaxation, 127 runs (165 atoms): 102 to 1,129 s each on 16 vCPUs (AMD EPYC, Intel Xeon).", "HSE06 single point, 4 runs (165 atoms): 474 to 1,427 s each on 16 vCPUs (AMD EPYC, Intel Xeon)."]}